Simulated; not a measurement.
{"formula": "Ba2MgPd", "space_group": "R3m", "property": "relaxed structure and formation energy", "method": {"name": "r²SCAN+rVV10", "program": "dft", "known_error": "On layered crystals in our tests, it missed measured formation enthalpies by 0.08 eV per atom and volumes by 1.9% on average. Its competing phases and elements may have used any of our builds. Put on one zero, their energies agreed within 0.13 meV per atom in nine of ten, but about one magnetic run in fifty ended in another state."}, "notes": ["A learned potential took the relaxation's first steps, and DFT finished it. No distortion of lower symmetry was looked for, except any that an order of spins or orbitals brings, so the crystal may be unstable against one.", "In our tests the cohesive energies of 22 transition metals missed by 0.4 eV per atom on average, and a compound carries its elements' errors in proportion.", "The states at the Fermi level are averaged over about 0.1 eV.", "A label such as Ba1 counts that element's sites, in the structure's order."], "structure": {"cell": {"a": 4.667, "c": 25.166}, "sites": [["Ba", "3a", 0, 0, 0], ["Ba", "3a", 0, 0, 0.1792], ["Mg", "3a", 0, 0, 0.4229], ["Pd", "3a", 0, 0, 0.7587]], "relaxed_in": "r²SCAN+rVV10", "before_relaxation": {"source": "a calculated one from the Alexandria database", "space_group": "R3m", "cell": {"a": 4.692, "c": 25.794}, "sites": [["Ba", "3a", 0, 0, 0], ["Ba", "3a", 0, 0, 0.1767], ["Mg", "3a", 0, 0, 0.4216], ["Pd", "3a", 0, 0, 0.7558]]}}, "values": {"formation_energy_eV_per_atom": -0.321, "cohesive_energy_eV_per_atom": 3.0, "band_gap_eV": 0.0, "states_at_fermi_level_per_eV_per_atom": 0.46, "unenhanced_sommerfeld_coefficient_mJ_per_K2_per_mol_of_atoms": 1.07, "density_g_per_cm3": 4.25, "volume_Å3_per_atom": 39.56, "magnetic_order": "antiferromagnetic", "kind_of_order_is_decided_in_this_method": true, "net_moment_μB_per_formula_unit": 0.0, "dimensions_of_bonding": 2, "is_polar": true, "nearest_neighbours_Å": {"Mg–Pd": 2.7, "Ba–Pd": 3.47, "Ba–Mg": 3.51}, "neighbours": {"Ba1": "3 Mg at 3.51 Å and 3 Pd at 3.55 Å", "Ba2": "3 Pd at 3.47 Å and 3 Mg at 3.51 Å", "Mg": "3 Pd at 2.70 Å and 6 Ba at 3.51 Å", "Pd": "3 Mg at 2.70 Å and 6 Ba (3 at 3.47 and 3 at 3.55 Å)"}, "energy_above_hull_meV_per_atom": null}, "notes_on_the_results": {"notes": ["The energy above the hull has no value, since the competing phases weren't searched for spins that no one atom holds, which could lower them too. Nor were the elements, so the formation energy may be too low. The crystal's state without spin lies at least 56 meV per atom above the hull, by our list of measured and predicted phases in the same method, and perhaps much more.", "The strongest bonds, judged by their lengths, form layers, and the shortest contact between those is Ba–Ba at 4.72 Å.", "The formation energy is relative to bcc Ba, hcp Mg and fcc Pd (ferromagnetic in r²SCAN+rVV10, unlike the real metal; the moments lower that metal by about 10 meV per Pd atom).", "The spin density's absolute value adds up to 0.75 μB per formula unit, and the moments within atomic spheres, without their signs, to 0.06. Before it's relaxed, this state lies 9.2 meV per atom below the one without spin. DFT often gives a metal weak moments that the real one lacks, so this one's may not be real.", "The lowest ferrimagnetic state lies 2.2 meV per atom above this one, with the full k-points and before either is relaxed."]}, "run_times": {"relaxation_and_ground_state": ["The learned potential PET-MAD, first guess at the structure, which DFT may not use (4 atoms): 10 s on 4 vCPUs (AMD EPYC).", "r²SCAN+rVV10 single point, 8 runs: from 5 s (4 atoms, 242 k-points, light settings) to 25 s (8 atoms, 121 k-points, spin-polarised, light settings) on 4 vCPUs (AMD EPYC), summing to 1.8 min.", "r²SCAN+rVV10 single point, 2 runs (8 atoms, 128 k-points, spin-polarised, light settings): 20 to 21 s each on 16 vCPUs (AMD EPYC).", "r²SCAN+rVV10 relaxation (4 atoms, 256 k-points, 5 steps): 19 s on 4 vCPUs (AMD EPYC).", "r²SCAN+rVV10 relaxation (4 atoms, 1,372 k-points, 5 steps): 17 s on 16 vCPUs (AMD EPYC).", "r²SCAN+rVV10 single point, 18 runs: from 9 s (4 atoms, 128 k-points, light settings) to 6.5 min (8 atoms, 784 k-points, spin-polarised) on 4 vCPUs (Intel Xeon), summing to 27 min.", "r²SCAN+rVV10 single point (8 atoms, 784 k-points, spin-polarised): 24 min on 4 vCPUs (Intel Xeon).", "r²SCAN+rVV10 single point (8 atoms, 784 k-points, spin-polarised): 7.7 min on 16 vCPUs (Intel Xeon).", "r²SCAN+rVV10 relaxation (8 atoms, 128 k-points, spin-polarised, 5 steps): 2.5 min on 4 vCPUs (Intel Xeon).", "r²SCAN+rVV10 relaxation (8 atoms, 784 k-points, spin-polarised, 5 steps): 3.2 min on 16 vCPUs (Intel Xeon).", "r²SCAN+rVV10 single point with band energies (8 atoms, 784 k-points, bands at 88 k-points, spin-polarised): 4.5 min on 4 vCPUs (Intel Xeon).", "Together these used 7.2 vCPU-hours."]}}